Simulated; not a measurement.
{"formula": "Cu2ZnSiS4", "space_group": "Pc", "property": "a calculation that gave no result", "of": {"calculation": "full electron–phonon transport", "settings": {"carriers": "electrons"}}, "method": {"name": "An attempt at the Boltzmann equation with all phonons and electron–phonon matrix elements in PBEsol at the structure given", "program": "ABINIT 10.8.3, and our DFT code for HSE06's bands"}, "notes": ["The remaining notes are on the crystal's structure and ground state.", "r²SCAN puts Cu's and Ag's filled d levels too high, so such a compound's gap is typically 0.6 to 1.1 eV too narrow, and can close."], "structure": {"cell": {"a": 6.111, "b": 6.368, "c": 9.575, "beta": 129.64}, "sites": [["Cu", "2a", 0, 0.154, 0], ["Cu", "2a", 0.2452, 0.3287, 0.7503], ["Zn", "2a", 0.7465, 0.3254, 0.2463], ["Si", "2a", 0.5031, 0.1733, 0.4987], ["S", "2a", 0.1562, 0.1751, 0.503], ["S", "2a", 0.376, 0.3298, 0.2584], ["S", "2a", 0.6206, 0.1424, 0.9944], ["S", "2a", 0.8623, 0.3262, 0.7395]], "relaxed_in": "r²SCAN", "starting_structure": "a calculated one from the Materials Project"}, "ground_state": {"method": "r²SCAN", "program": "our DFT code", "energy_above_hull_meV_per_atom": 0, "magnetic_order": "none"}, "notes_on_the_results": {"notes": ["It was stopped before it finished."]}, "run_times": {"this_calculation": ["ABINIT, PBEsol search for band valleys with its ground state (16 atoms): 48 min on 32 vCPUs (AMD EPYC).", "ABINIT, PBEsol DFPT electron–phonon coupling with its ground state and iterative Boltzmann mobilities, unfinished (16 atoms, 18-point q-mesh): 20 h on 60 vCPUs (AMD EPYC)."]}}